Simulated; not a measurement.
{"formula": "SrRhSi2", "space_group": "Cmcm", "property": "Bader charges", "method": {"name": "r²SCAN, with Bader's analysis of the density", "program": "our DFT code", "known_error": "In our tests on over 100 crystals, our DFT code's and VASP's mean charges of an element differed by 0.01 e in the median, and by about 0.3 e at most, in perchlorates, where our DFT code's match a calculation with all the electrons."}, "notes": ["A Bader charge is not an oxidation state: in a salt it's usually smaller, and in an alloy it also counts how the atoms share the space.", "Our own script averages the atoms' charges, and gives any maximum of the density on a bond between two like atoms of a non-metal or metalloid to those atoms.", "Electrons between the atoms, as in an electride, count as an atom's unless the density has a maximum there."], "values": {"mean_charges_e": {"Sr": 1.36, "Rh": -1.47, "Si": 0.05}, "mean_basin_volumes_Å3": {"Sr": 19.2, "Rh": 21.6, "Si": 19.5}}, "structure": {"cell": {"a": 3.997, "b": 11.71, "c": 6.829}, "sites": [["Sr", "4c", 0, 0.0548, 0.25], ["Rh", "4c", 0, 0.7846, 0.25], ["Si", "8f", 0, 0.3216, 0.0563]], "relaxed_in": "r²SCAN", "starting_structure": "a guess, made by putting other elements into a known structure and scaling its cell"}, "ground_state": {"method": "r²SCAN", "program": "our DFT code", "energy_above_hull_meV_per_atom": 62, "magnetic_order": "none"}, "notes_on_the_results": {"notes": ["The remaining notes are on the crystal's structure and ground state.", "Another structure of this formula, one from Alexandria in space group P2_1/m, lies 44 meV per atom below the crystal."]}, "run_times": {"this_property": ["Our DFT code, r²SCAN single point with Bader charges (8 atoms, 540 k-points): 28 s on 4 vCPUs (Intel Xeon)."]}}